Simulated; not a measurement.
{"formula": "Y8PtGa2", "space_group": "C2/m", "property": "Bader charges", "method": {"name": "r²SCAN, with Bader's analysis of the density", "program": "our DFT code", "known_error": "In our tests on over 100 crystals, our DFT code's and VASP's mean charges of an element differed by 0.01 e in the median, and by about 0.3 e at most, in perchlorates, where our DFT code's match a calculation with all the electrons."}, "notes": ["Sites are numbered by element in the order of the structure's list, and are given only where an element's atoms differ by 0.05 e or more.", "A Bader charge is not an oxidation state: in a salt it's usually smaller, and in an alloy it also counts how the atoms share the space.", "Our own script averages the atoms' charges, and gives any maximum of the density on a bond between two like atoms of a non-metal or metalloid to those atoms.", "Electrons between the atoms, as in an electride, count as an atom's unless the density has a maximum there.", "The values leave out spin–orbit coupling."], "structure": {"cell": {"a": 18.898, "b": 4.921, "c": 6.609, "beta": 103.7}, "sites": [["Y", "4i", 0.0894, 0, 0.4523], ["Y", "4i", 0.1559, 0, 0.9873], ["Y", "4i", 0.2872, 0, 0.6687], ["Y", "4i", 0.4726, 0, 0.2122], ["Pt", "2a", 0, 0, 0], ["Ga", "4i", 0.3158, 0, 0.2441]], "relaxed_in": "r²SCAN", "starting_structure": "a calculated one from the Alexandria database"}, "values": {"mean_charges_e": {"Y": 1.01, "Pt": -3.15, "Ga": -2.46}, "charges_of_unlike_sites_e": {"Y1": 0.84, "Y2": 1.17, "Y3": 1.06, "Y4": 0.97}, "mean_basin_volumes_Å3": {"Y": 22.6, "Pt": 41.9, "Ga": 37.8}}, "ground_state": {"method": "r²SCAN", "program": "our DFT code", "energy_above_hull_meV_per_atom": 83, "magnetic_order": "none"}, "run_times": {"this_property": ["Our DFT code, r²SCAN single point with Bader charges (11 atoms, 320 k-points): 17 s on 16 vCPUs (AMD EPYC)."]}}